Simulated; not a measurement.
{"molecule": "TiCl4(NMe3)", "what": "The cross section and rate for the ionisation of tetrachloro(trimethylamine)titanium by electrons, with its polarisability, in the gas", "formula": "C3H9Cl4NTi", "ligands": {"NMe3": "trimethylamine"}, "about": "Each species is calculated as one molecule in vacuum, in its lowest form found. Molecules are chosen to fill series, and some have never been made.", "series": ["The ions of MCl4(NMe3), in the gas", "The ions of TiCl4L (L neutral), in the gas"], "method": {"structure": "The lowest form found of the neutral, a singlet, from starts that the learned potential OrbMol-v2 proposed. It was relaxed in ωB97X-D3(BJ), in PySCF.", "cross_section": "The binary-encounter-Bethe (BEB) model of Kim and Rudd (Phys. Rev. A 50, 3954), a formula with no fitted constant, on the binding and kinetic energies of Hartree–Fock orbitals from PySCF 2.15.1. Those are in def2-TZVP. The level with the largest share (91%) of the orbital that ωB97X-D3(BJ)'s ion lacks is moved to ωB97M-V's vertical ionisation energy, as is any that lies above that, and the others keep Hartree–Fock's energies, which are often too deep. The rates depend strongly on those levels, so they're rougher than the peak. It's the total over all the ions that a collision gives, but leaves out excitation followed by autoionisation. Orbitals of like energies are listed together. Atoms beyond Ne have that basis uncontracted, and SBKJC core potentials, after Huo and Kim (Chem. Phys. Lett. 319, 576). Ionisation from those cores is left out.", "on_G₀W₀'s_levels": "The same sum, on ωB97X-D3(BJ)'s orbitals in that basis, with their binding energies from PySCF's G₀W₀ (density-fitted, by analytic continuation), and with no level moved. Each estimates a band of the photoelectron spectrum, without spin–orbit coupling, though beyond about 20 eV a real band often breaks up into satellites. Levels that DFT puts deeper than 40 eV only keep DFT's energies, and are marked so. A level's make-up is Löwdin's, in the free atoms' orbitals.", "dipole_and_polarisability": "ωB97M-V without its VV10 term, in PySCF, with all electrons in x2c-TZVPPall and diffuse functions. The polarisability is the electronic part alone, from the dipole in small static fields."}, "checks_against_measurements": ["On 1 measured peak cross section of a transition metal's compound, BEB on Hartree–Fock's levels is off by 0.30 Å² (2.0%), but that is too few to judge. BEB on G₀W₀'s levels is off by 9.7%.", "The rates, and the cross sections away from the peak, aren't checked.", "On 23 measured first photoelectron bands of transition metals' compounds (mostly closed shells), G₀W₀ is off by a mean of 0.25 eV (2.6%) and at most 0.7 eV, which passes the limit of 5% that was set beforehand. Their deeper levels aren't checked.", "On 16 measured polarisabilities (of hydrides, halides, three metallocenes and OsO4), ωB97M-V is off by a mean of 0.31 Å³ (3.6%), which passes the limit of 6% that was set beforehand, as do its trends. It had no case like this one, so this counts as unchecked."], "vertical_ionisation_energy_eV": {"ωB97M-V": 10.4, "PBE0-D3(BJ)": 10.05, "r²SCAN-D4": 9.78, "B2GP-PLYP-D3(BJ)": 10.3}, "Hartree–Fock_orbitals_[binding_eV,kinetic_eV,electrons]": [[11.6, 25.4, 4], [11.9, 35.6, 2, "moved to the ionisation energy"], [12.4, 24.2, 2], [13.1, 29.8, 2], [13.2, 24.3, 4], [13.6, 24.1, 4], [14.2, 32.7, 6], [14.9, 24.5, 2], [14.9, 34.0, 4], [15.2, 29.2, 2], [16.0, 27.6, 4], [18.3, 30.6, 4], [19.2, 26.9, 2], [23.3, 38.5, 2], [26.9, 36.8, 4], [28.7, 16.4, 2], [29.4, 15.8, 6], [34.9, 46.2, 2], [54.8, 66.8, 6], [85.3, 37.9, 2], [306.9, 435.9, 6], [425.5, 602.0, 2]], "BEB_cross_section_Å²": {"12 eV": 0.255, "15 eV": 2.22, "20 eV": 7.96, "30 eV": 16.2, "50 eV": 23.2, "70 eV": 24.7, "100 eV": 24.1, "200 eV": 19.2, "500 eV": 11.2, "1000 eV": 6.8}, "its_peak": {"eV": 76, "Å²": 24.8}, "BEB_rate_coefficient_for_Maxwellian_electrons_m³_per_s": {"kT = 2 eV": {"value": 3.3e-16, "with_the_methods'_highest_and_lowest_ionisation_energies": [3.3e-16, 3.7e-16]}, "kT = 3 eV": {"value": 3.4e-15, "with_the_methods'_highest_and_lowest_ionisation_energies": [3.4e-15, 3.6e-15]}, "kT = 5 eV": {"value": 2.7e-14, "with_the_methods'_highest_and_lowest_ionisation_energies": [2.7e-14, 2.8e-14]}, "kT = 10 eV": {"value": 1.6e-13, "with_the_methods'_highest_and_lowest_ionisation_energies": [1.6e-13, 1.6e-13]}}, "on_G₀W₀'s_levels": {"G₀W₀_levels_[binding_eV,kinetic_eV,electrons,make-up]": [[10.7, 26.0, 4, "98% Cl 3p"], [10.7, 38.1, 2, "40% Cl 3p, 38% N 2p"], [11.4, 24.6, 2, "97% Cl 3p"], [11.9, 29.2, 2, "66% Cl 3p"], [12.1, 25.5, 4, "88% Cl 3p"], [12.5, 26.3, 4, "76% Cl 3p"], [12.8, 35.9, 6, "73% Cl 3p"], [13.5, 25.4, 2, "83% Cl 3p"], [13.8, 34.2, 4, "40% C 2p, 24% H 1s"], [14.2, 29.7, 2, "56% C 2p, 40% H 1s"], [15.0, 28.2, 4, "58% C 2p, 33% H 1s"], [16.9, 31.5, 4, "48% C 2p, 23% H 1s"], [17.4, 26.9, 2, "46% C 2p, 24% N 2p"], [20.8, 39.5, 2, "35% H 1s, 24% C 2s"], [23.7, 37.8, 4, "46% C 2s, 29% H 1s"], [24.4, 16.6, 6, "92% Cl 3s"], [24.9, 14.9, 2, "83% Cl 3s"], [29.7, 46.9, 2, "44% N 2s, 25% C 2s"], [46.8, 65.6, 6, "98% Ti 3p", "DFT's"], [72.2, 37.2, 2, "98% Ti 3s", "DFT's"], [280.8, 435.5, 6, "99% C 1s", "DFT's"], [394.2, 601.5, 2, "100% N 1s", "DFT's"]], "BEB_cross_section_Å²": {"12 eV": 0.515, "15 eV": 3.9, "20 eV": 10.6, "30 eV": 19.9, "50 eV": 27.2, "70 eV": 28.6, "100 eV": 27.7, "200 eV": 21.7, "500 eV": 12.6, "1000 eV": 7.58}, "its_peak": {"eV": 72, "Å²": 28.6}, "BEB_rate_coefficient_for_Maxwellian_electrons_m³_per_s": {"kT = 2 eV": 5.3e-16, "kT = 3 eV": 5.1e-15, "kT = 5 eV": 3.7e-14, "kT = 10 eV": 2e-13}, "agreement": "Its first level, at 10.70 eV, is 3% above ωB97M-V's vertical ionisation energy without its spin–orbit shift. Its peak is 16% above that on Hartree–Fock's levels, and its rate at kT = 3 eV is 49% above theirs."}, "in_ωB97M-V": {"dipole_moment_D": 5.42, "mean_polarisability_Å³": 21.1}, "atoms_in_ωB97X-D3(BJ)_Å": "Ti 0.000 0.000 0.000; Cl -0.579 -0.404 2.085; Cl 1.988 -0.633 -0.700; Cl -1.065 -1.728 -0.843; Cl -1.118 1.506 -1.154; C 2.176 1.422 1.880; N 1.155 1.865 0.906; C 1.835 2.627 -0.165; C 0.217 2.776 1.599; H 1.694 0.874 2.698; H 2.706 2.298 2.294; H 2.900 0.765 1.384; H 2.556 1.980 -0.678; H 1.096 2.988 -0.889; H 2.369 3.490 0.270; H -0.537 3.140 0.891; H -0.284 2.241 2.414; H 0.769 3.637 2.015", "run_times": ["ωB97X-D3(BJ) relaxations of a neutral species, with its vibrations, and its single points in four functionals and with spin–orbit coupling, and its ions at that structure, its Hartree–Fock orbitals and its dipole in small fields, in PySCF (18 atoms): 1,549 s on 8 vCPUs (AMD EPYC).", "ωB97X-D3(BJ) single points of a neutral and its cation, with the neutral's Hartree–Fock orbitals and G0W0 levels, in PySCF (18 atoms): 568 s on 8 vCPUs (AMD EPYC)."]}